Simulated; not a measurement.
{"what": "The passage of one Rh atom through monolayer 1T-HfSe₂ with no defect.", "series": ["Metals through monolayer 1T-HfSe₂ with no defect (the metal changes)", "Rh through openings in monolayer 1T-HfSe₂ (the opening changes)", "Rh through sheets with no defect (the sheet changes)"], "method": "Plane-wave PAW DFT in our DFT code, with a smooth cutoff about 450 eV, Gaussian smearing of 0.01 eV, a dipole correction and a search for lower electronic states at each minimum and top. Structures, and every value that names no other method, are from r²SCAN+rVV10 on Γ alone, at its own lattice constant. The values of HSE06+rVV10, rev-vdW-DF2, RPBE are single points at those structures, and not their own minima or saddles. HSE06's rVV10 has our DFT code's own fitted damping. RPBE has no dispersion. VASP 6.6.1 repeated r²SCAN+rVV10's single points with its own PAW datasets, at 600 eV. Each value under energies includes the change that r²SCAN+rVV10 gave on a Γ-centred 3×3 k-mesh. The periodic cell is neutral, with one guest, and the sheet free-standing, with no substrate, metal film or field. Energies are static, with no zero-point or thermal terms, and with collinear spin and no spin–orbit coupling.", "search": "The learned potential PET-MAD-S 1.6 proposed the structures: it dropped the atom on up to ten spots of each face (or of one, where they're alike) and put it at 16 random places in the sheet, all within 2.5 Å of the cell's middle, and relaxed 7 ways through, of which 3 had their minima relaxed in DFT. The minima and tops given here were then relaxed in r²SCAN+rVV10, with every atom free and the cell fixed, the tops by a climbing elastic band. The atom was also dropped on any of the usual sites that those lacked in r²SCAN+rVV10 itself. The path is the lowest over all those hops, which may be joined through copies by symmetry. Hops that looked far lower than the highest weren't climbed. No path was tried on which the atom stays behind in place of one of the sheet's, so a lower route may exist.", "lab_check": "The barriers are unchecked, as we found no measured one for a metal's passage through a known opening. Against related measurements, mostly on supported sheets or bulk crystals, r²SCAN+rVV10 missed two of our marks. Taking a top under the free atom's energy plus 0.3 eV as passable, it gave 4 of 5 reported outcomes (3 of them inferred with DFT's help), but not the only one that was blocked, Au at bilayer silica. For K on graphene it gave a binding 46% (0.46 eV) stronger, and a height just over 7% lower, than those on graphite, against marks of 25% and 7%. It met our marks on 6 bond lengths in graphene's holes (1.2% off on average; 4 are EXAFS fits of N-doped carbon powders) and on adatoms' sites and magnetism (5 of 6 right, but not Co's site).", "known_errors": "The search can miss a lower path or minimum. A second one, with other random starts and twice the effort, moved 5 of 58 random cases' barriers by over 0.1 eV: one down by 0.4 eV (53%), and four up by 8 to 14%. Another learned potential led DFT to a barrier over 0.1 eV lower in 2 of 27 (by 4 to 5%), and to such a deeper minimum in 1 of 28 (by 7% of its binding). Cells about twice as large moved 10 barriers by 0.05 eV on average (1.5% of their mean, but 45% of the smallest), and their binding energies by up to 7%, though the cases that depend most on the k-mesh weren't among them. In 4 cases VASP, on the same structures, differed by up to 0.02 eV in the barrier (at most 8%) and up to 0.13 eV in the binding energy (29% of that one).", "definitions": "A minimum counts if the guest has pulled none of the sheet's atoms from its place, or else only where no other was found. A landing is the lowest such one that an atom dropped from that side relaxed into, which can lie within the sheet, or at which the proposed paths stopped at over 2.1 Å from the middle on that side, if the way from there has the same top. A barrier is the path's top over that landing, so it leaves out the energy to get away again afterwards. The binding energy is the free atom's and the empty sheet's, less that of the deepest minimum that counts, which needn't lie on the path. A height is over the sheet's middle plane, as that lies about the atom. The solid metal is fcc Rh.", "doubts": ["Some of these results are doubtful; see the notes after them."], "empty_sheet": {"cell": "Hf16Se32", "unstrained_lattice_constant_A": 3.755, "faces_are_alike": true, "widest_straight_channel_radius_to_the_nuclei_A": 1.24, "cell_moment_muB": {"r²SCAN+rVV10": 0.0, "HSE06+rVV10": 0.0, "rev-vdW-DF2": 0.0, "RPBE": 0.0, "r²SCAN+rVV10 in VASP": 0.0}, "highest_filled_and_lowest_empty_level_from_the_upper_vacuum_eV": {"r²SCAN+rVV10": [-5.88, -4.96], "HSE06+rVV10": [-6.13, -4.84]}}, "free_atom_moment_muB": {"r²SCAN+rVV10": 3.0, "HSE06+rVV10": 3.0, "rev-vdW-DF2": 3.0, "RPBE": 3.0, "r²SCAN+rVV10 in VASP": 3.0}, "energies": {"barrier_from_above_eV": {"r²SCAN+rVV10": 1.55, "HSE06+rVV10": 1.63, "rev-vdW-DF2": 1.41, "RPBE": 1.46, "r²SCAN+rVV10 in VASP": 1.54}, "binding_energy_eV": {"r²SCAN+rVV10": 4.1, "HSE06+rVV10": 3.82, "rev-vdW-DF2": 4.68, "RPBE": 3.65, "r²SCAN+rVV10 in VASP": 4.1}, "top_over_the_free_atom_eV": {"r²SCAN+rVV10": -2.55, "HSE06+rVV10": -2.19, "rev-vdW-DF2": -3.27, "RPBE": -2.2, "r²SCAN+rVV10 in VASP": -2.56}, "deepest_minimum_over_the_solid_metal_eV": {"r²SCAN+rVV10": 1.68}, "top_over_the_solid_metal_eV": {"r²SCAN+rVV10": 3.24}}, "agreement": {"barrier_from_above": "The 4 functionals span 0.22 eV (14% of r²SCAN+rVV10's value), and agree on the sign.", "binding_energy": "The 4 functionals span 1.03 eV (25% of r²SCAN+rVV10's value), and agree on the sign.", "top_over_the_free_atom": "The 4 functionals span 1.08 eV (42% of r²SCAN+rVV10's value), and agree on the sign."}, "rates": {"about": "log₁₀ of the passages a second of an atom at the upper landing, by Arrhenius's law with an assumed, and not calculated, attempt frequency of 10¹³ per second. It leaves out getting away on the far side, and the atom's leaving by easier ways.", "at_100_C": {"r²SCAN+rVV10": -7.9, "HSE06+rVV10": -9.0, "rev-vdW-DF2": -6.0, "RPBE": -6.7, "spread_in_decades": 3.0}, "at_400_C": {"r²SCAN+rVV10": 1.4, "HSE06+rVV10": 0.8, "rev-vdW-DF2": 2.4, "RPBE": 2.1, "spread_in_decades": 1.6}}, "landing_from_above": {"height_A": 1.97, "nearest_neighbours_A": {"Se": [2.41, 2.41, 2.41], "Hf": [2.81, 2.84, 2.85]}, "guest_hirshfeld_moment_muB": 0.52, "guest_bader_charge_e": -0.22, "largest_move_of_a_sheet_atom_A": 0.26, "cell_moment_muB": {"r²SCAN+rVV10": 1.0, "HSE06+rVV10": 1.0, "rev-vdW-DF2": 1.0, "RPBE": 1.0, "r²SCAN+rVV10 in VASP": 1.0}, "highest_filled_and_lowest_empty_level_from_the_upper_vacuum_eV": {"r²SCAN+rVV10": [-5.43, -5.21], "HSE06+rVV10": [-5.79, -4.89]}}, "top_of_the_path": {"height_A": 0.0, "nearest_neighbours_A": {"Hf": [2.47, 2.47, 3.07, 3.08], "Se": [2.51, 2.51]}, "guest_hirshfeld_moment_muB": 0.58, "guest_bader_charge_e": -0.35, "sheet_bonds_opened": ["Hf–Se from 2.67 to 4.19 Å", "Hf–Se from 2.67 to 4.19 Å"], "largest_move_of_a_sheet_atom_A": 0.97, "cell_moment_muB": {"r²SCAN+rVV10": 1.0, "HSE06+rVV10": 1.0, "rev-vdW-DF2": 1.0, "RPBE": 1.0, "r²SCAN+rVV10 in VASP": 1.0}, "highest_filled_and_lowest_empty_level_from_the_upper_vacuum_eV": {"r²SCAN+rVV10": [-5.62, -4.91], "HSE06+rVV10": [-5.97, -4.8]}, "energy_of_bending_the_sheet_alone_eV": 2.27}, "path": {"about": "From above to below, in r²SCAN+rVV10, without the finer mesh. Energies count from the landing from above, and the images' include the smearing's entropy.", "steps": [{"minimum_eV": 0.0, "height_A": 1.97, "nearest_neighbours_A": {"Se": [2.41, 2.41, 2.41], "Hf": [2.81, 2.84, 2.85]}}, {"hop": "climbed", "top_eV": 0.44, "images_height_A": [1.97, 1.53, 1.12, 1.08, 1.02], "images_eV": [0.0, 0.44, 0.3, 0.28, 0.28], "images_cell_moment_muB": [1.0, 1.0, 1.0, 1.0, 1.0]}, {"minimum_eV": 0.28, "height_A": 1.02, "nearest_neighbours_A": {"Hf": [2.42, 2.84, 2.87], "Se": [2.45, 2.46, 2.62]}}, {"hop": "climbed", "top_eV": 1.24, "images_height_A": [1.02, 1.06, 0.96, 0.57, 0.0, -0.57, -0.98, -1.11, -1.13], "images_eV": [0.28, 0.29, 0.46, 0.91, 1.24, 0.91, 0.43, 0.31, 0.22], "images_cell_moment_muB": [1.0, 1.0, 1.0, 1.0, 1.0, 1.0, 1.0, 1.0, 1.0]}, {"minimum_eV": 0.22, "height_A": -1.13, "nearest_neighbours_A": {"Se": [2.44, 2.45, 2.45, 2.6], "Hf": [2.67, 2.67, 2.67]}}, {"hop": "climbed", "top_eV": 0.44, "images_height_A": [-1.13, -1.31, -1.53, -1.81, -1.97], "images_eV": [0.22, 0.28, 0.44, 0.09, 0.0], "images_cell_moment_muB": [1.0, 1.0, 1.0, 1.0, 1.0]}, {"minimum_eV": 0.0, "height_A": -1.97, "nearest_neighbours_A": {"Se": [2.41, 2.41, 2.41], "Hf": [2.81, 2.84, 2.85]}}], "higher_paths_tops_eV": [1.33, 1.33]}, "structures": {"about": "Cartesian positions in Å, from r²SCAN+rVV10, of the guest and of 24 of the sheet's atoms about its way.", "cell": [[15.019, 0.0, 0.0], [-7.51, 13.007, 0.0], [0.0, 0.0, 17.0]], "empty": ["Hf -0.94 1.63 0.00", "Se 0.94 0.54 1.56", "Se -0.94 -0.54 -1.55", "Se -0.94 3.79 1.56", "Se -2.82 2.71 -1.56", "Hf 0.94 -1.63 0.00", "Se 2.82 -2.71 1.55", "Se 0.94 -3.79 -1.56", "Hf 2.81 1.63 0.00", "Se 4.69 0.54 1.56", "Se 2.82 -0.54 -1.56", "Hf 0.94 4.88 0.00", "Se 2.82 3.79 1.55", "Se 0.94 2.71 -1.56", "Hf 4.69 -1.62 0.00", "Se 4.69 2.71 -1.56", "Se -4.69 -2.71 1.56", "Hf -4.69 1.62 0.00", "Se -2.82 0.54 1.56", "Se -4.69 -0.54 -1.56", "Hf -0.94 -4.88 0.00", "Hf -2.82 -1.62 0.00", "Se -0.94 -2.71 1.56", "Se -2.82 -3.79 -1.55"], "landing_from_above": ["Rh -0.94 -0.53 2.02", "Hf -0.94 1.53 0.10", "Se 1.13 0.64 1.68", "Se -0.94 -0.53 -1.56", "Se -0.94 3.81 1.58", "Se -2.77 2.69 -1.53", "Hf 0.89 -1.60 0.11", "Se 2.82 -2.70 1.59", "Se 0.96 -3.74 -1.53", "Hf 2.83 1.65 -0.09", "Se 4.72 0.57 1.52", "Se 2.77 -0.58 -1.52", "Hf 0.93 4.87 0.00", "Se 2.84 3.79 1.52", "Se 0.89 2.69 -1.53", "Hf 4.68 -1.62 0.01", "Se 4.69 2.71 -1.63", "Se -4.70 -2.70 1.59", "Hf -4.71 1.65 -0.09", "Se -3.01 0.65 1.68", "Se -4.65 -0.58 -1.52", "Hf -0.94 -4.89 -0.12", "Hf -2.77 -1.59 0.11", "Se -0.94 -2.91 1.64", "Se -2.83 -3.74 -1.53"], "top_of_the_path": ["Rh 0.00 0.00 0.00", "Hf -1.20 1.98 -0.86", "Se 1.22 0.38 2.16", "Se -1.23 -0.38 -2.16", "Se -1.01 3.68 1.17", "Se -3.20 3.00 -2.02", "Hf 1.20 -1.98 0.86", "Se 3.19 -3.00 2.02", "Se 1.01 -3.68 -1.17", "Hf 2.67 1.49 0.32", "Se 4.77 0.53 1.71", "Se 2.57 -0.69 -1.14", "Hf 0.97 4.89 -0.15", "Se 2.69 3.87 1.58", "Se 1.16 2.73 -1.69", "Hf 4.79 -1.65 0.18", "Se 4.60 2.62 -1.41", "Se -4.60 -2.62 1.41", "Hf -4.79 1.65 -0.18", "Se -2.57 0.69 1.14", "Se -4.77 -0.53 -1.71", "Hf -0.97 -4.89 0.15", "Hf -2.67 -1.49 -0.32", "Se -1.16 -2.73 1.69", "Se -2.69 -3.87 -1.58"]}, "notes_on_the_results": {"doubts": ["The finer k-mesh moved r²SCAN+rVV10's barrier from 1.24 to 1.55 eV, so it probably depends on the cell's size too."]}, "run_times": ["relaxation with r²SCAN+rVV10 in our DFT code (3 atoms): 8 s on 8 vCPUs (AMD EPYC).", "starting structures, relaxed by the learned potential PET-MAD-S 1.6 (48 atoms): 27 s on 4 vCPUs (AMD EPYC).", "r²SCAN+rVV10 relaxations in our DFT code, with searches for lower electronic states, 13 runs (48 to 49 atoms): 54 to 394 s each on 16 vCPUs (AMD EPYC, Intel Xeon).", "a search for resting places and paths, by the learned potential PET-MAD-S 1.6 (49 atoms): 617 s on 8 vCPUs (AMD EPYC).", "r²SCAN+rVV10 climbing elastic band in our DFT code, with a search for lower electronic states at its top, 6 runs (49 atoms): 770 to 1,351 s each on 16 vCPUs (AMD EPYC).", "single points in our DFT code, with searches for lower electronic states, by r²SCAN+rVV10, rev-vdW-DF2, RPBE, 4 runs (1 to 49 atoms): 60 to 813 s each on 16 vCPUs (AMD EPYC).", "HSE06+rVV10 single point in our DFT code, started from r²SCAN+rVV10's, with searches for lower electronic states, 4 runs (1 to 49 atoms): 14 to 42 s each on one H200.", "single points in our DFT code, with searches for lower electronic states, by r²SCAN+rVV10 (48 atoms): 69 s on 16 vCPUs (AMD EPYC).", "r²SCAN+rVV10 relaxation of the solid metal in our DFT code (1 atoms): 10 s on 8 vCPUs (AMD EPYC)."]}